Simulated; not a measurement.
{"subject": "A step of wet etching: the Si–Si bond of Si(SiH₃)(OH)₂–SiH₃, attacked in water by HF, with 6 further water molecules", "context": "The cluster is a free molecule that stands for one site of silicon, with no lattice to hold it. The etchant is met in dilute HF. Clusters and etchants are crossed systematically, so this needn't be a workable etch, and one step's rate isn't a film's etch rate.", "cluster_smiles": "O[Si:1](O)([SiH3])[SiH3:2]", "etchant_smiles": "[FH:3]", "numbered_atoms": "1 is the centre, 2 leaves it, and 3 or an atom like it attacks. Protons on N, O, S and halogens are free to move, so the names are of the starting forms.", "total_charge": 0, "method": {"search": "A learned potential (OrbMol-v2), with a correction for the solvent that we fitted to DFT, searched at random for the complexes, intermediates and saddles, with protons passing directly or by way of the other molecules. It kept only paths on which the named etchant breaks the named bond, though a water may bind the centre too, and which leave the cluster's other bonds whole. So an attack by another of the molecules, on another bond or on a capping group may be faster. Most of that search ran on a quicker network that we taught to copy the potential, which then refined the lowest. All structures are closed shells, so no path by way of radicals, or of the solid's own electrons and holes, was searched.", "structures_and_vibrations": "B3LYP-D4 in PySCF, in a C-PCM continuum of water with SMD's radii (but at least 2 Å for metals), then converged the lowest candidates, followed each saddle downhill to both its ends by relaxations in short steps, and gave the vibrations, by differences of its forces. Its basis is def2-SVP on H to F, and def2-TZVP on heavier atoms without the main groups' f functions, with diffuse functions on N, chalcogens and halogens. Every structure, vibration and energy here is from DFT or beyond. ", "energies": "Final energies are single points by PySCF, in the def2-TZVPD basis with density fitting, in SMD's continuum of water at 25 °C, with SMD18's radii for Br and I and at least 2 Å for each metal. Elements past Kr have def2's scalar-relativistic core potentials, and there is no other relativity, no spin–orbit coupling and no counterpoise correction. The second continuum is C-PCM, with 1.2 times the van der Waals radii (1.32 Å for H, and at least 2.4 Å for metals) and no surface tensions. The values in a vacuum are on the same structures. There most ions with two or more negative charges don't bind their last electrons, which only the basis holds in. CCSD(T) is a composite estimate of its basis limit in a vacuum, with ωB97M-V's solvation energy added: Hartree–Fock in quadruple zeta, MP2's correlation extrapolated from triple and quadruple zeta (both by PySCF), and Psi4's DLPNO-CCSD(T) less its local MP2 in triple zeta, with its normal cut-offs, but for a tight one on pairs and looser ones on triples. The bases are jun-cc-pV(n+d)Z for H, B to F and Al to Cl, cc-pwCVnZ for the d block, and aug-cc-pwCVnZ less its highest diffuse shell for the heavier p block, with core potentials from Cu on. The d block's outer cores and the heavier p block's d shells are correlated, and other cores are frozen. On 14 small reactions of ours, the local approximation was 0.014 eV (0.6% of their mean size) from canonical CCSD(T) on average, and at most 0.04 eV (3%), and bound every complex a little too weakly.", "charges_and_bond_orders": "Charges, Wiberg's bond orders (both in intrinsic atomic orbitals) and frontier levels are ωB97M-V's in SMD. Atoms are numbered by their lines in that point's own structure, and angles are in degrees.", "free_energies": "A free energy adds to each method's energy the zero-point and thermal terms of a rigid rotor and harmonic oscillator, with Grimme's free-rotor entropy for soft modes, at 1 mol/L. Each state is the lowest arrangement that was found for it, with no symmetry number or entropy of conformers, so values are for one bond. Changes of conformer and of hydrogen bonds, the moves of protons away from an intermediate's centre or within the reactants' and products' complexes, and a metal's uptake of water are all taken to be fast.", "barriers_and_rates": "The barrier is the largest rise in free energy along the path, from the separate reactants, their complex, or any intermediate that is reached before that rise's top. B3LYP-D4, with estimated thermal terms, judges which minima off the path are so reached. But where such a minimum seemed deep enough to raise the barrier, and its way in lay within about 30 kJ/mol of that top, ωB97M-V at 25 °C settles it for all methods. Every method's barrier is along the path that is lowest by ωB97M-V, which needn't be its own lowest. Rates are Eyring's, with no tunnelling or recrossing. The continuum is that of pure water at 25 °C at every temperature, which is a rough stand-in for a hot or concentrated bath, and its own entropy is counted in the energy. Bringing molecules together costs a gas's entropy here, so a barrier from the separate reactants probably grows too fast with temperature, by roughly 15 kJ/mol in 100 K, and these rates give no reliable activation energy."}, "known_errors": "These calculations missed their check against measurements, in every method. On 31 measured rates of molecules in water, ωB97M-V's barriers are 13 kJ/mol (17%) off on average, which is over a hundredfold in rate. It orders 49 of 53 clearly different pairs of molecules' rates rightly, but its differences are about as far off as the measured ones are large. Against 19 etch rates of Si, Ge and their compounds, each taken as one site's barrier, it's 27 kJ/mol (30%) off, and orders only 16 of 21 clear pairs rightly, so it doesn't predict selectivities. Its 22 activation energies are 30 kJ/mol (51%) too low on average. No molecule tested an oxidation, fluoride's attack on Si, or any bond of Si or Ge but Si–O, and nothing tested HfO₂, ZrO₂, a low-k film or any III–V compound but AlN. For Si–Si and Si–H bonds, ωB97M-V's barriers are 4 kJ/mol (5%) off on average against five etch rates of silicon, in baths with no oxidant. In our own tests, three new searches in place of the one, with an earlier and less thorough way of following them up, moved 102 barriers by 4 kJ/mol (6%) on average, 13 of them by over 10, and by at most 26. Converging and vibrating the structures again in a triple-zeta basis on every atom moved 21 smaller cases' barriers by 1.2 kJ/mol (1.4%) on average, and by at most 4. The forces leave out the grid's response. Adding it, on a finer grid, moved 34 structures' free energies by 0.3 kJ/mol on average (0.4% of a typical barrier), and by at most 3.", "separate_reactants": {"about": "The zero of every level is the cluster alone at 1 mol/L, and the etchant together with its waters at 1 mol/L, each in the continuum.", "cluster": {"centre": "Si2", "centre's_charge": 1.08, "centre's_neighbours": [{"atoms": "Si2–Si5", "group": "SiH₃, which leaves", "length_ang": 2.353, "bond_order": 0.93, "charge": 0.33}, {"atoms": "Si2–O1", "group": "OH", "length_ang": 1.664, "bond_order": 0.75, "charge": -0.91, "hydrogen_bonds_accepted": 0, "angle_from_the_leaving_atom": 111}, {"atoms": "Si2–O3", "group": "OH", "length_ang": 1.664, "bond_order": 0.75, "charge": -0.91, "hydrogen_bonds_accepted": 0, "angle_from_the_leaving_atom": 104}, {"atoms": "Si2–Si4", "group": "SiH₃", "length_ang": 2.353, "bond_order": 0.93, "charge": 0.33, "angle_from_the_leaving_atom": 115}], "highest_filled_eV": -9.265, "lowest_empty_eV": 0.773}, "etchant_with_its_waters": {"molecules": "HF + 6 H₂O", "highest_filled_eV": -11.589}}, "mechanism": "associative: the centre takes a new group, and the bond breaks afterwards", "lowest_path_found": [{"point": "the reactants' complex", "molecules": "Si₃H₈O₂ + HF + 6 H₂O", "free_energy_at_25_C_kJ_per_mol": {"ωB97M-V": 16.0, "PBE0-D3(BJ)": 11.2, "r²SCAN-D4": 8.9, "LC-ωPBE-D3(BJ)": 18.9, "ωB97M-V in C-PCM": 15.9}, "energy_without_thermal_terms_by_ωB97M-V_kJ_per_mol": -53.9, "centre": "Si2", "centre's_charge": 1.03, "centre's_neighbours": [{"atoms": "Si2–Si5", "group": "SiH₃, which leaves", "length_ang": 2.354, "bond_order": 0.94, "charge": 0.34}, {"atoms": "Si2–O1", "group": "OH", "length_ang": 1.664, "bond_order": 0.75, "charge": -0.9, "hydrogen_bonds_accepted": 1, "angle_from_the_leaving_atom": 111}, {"atoms": "Si2–O3", "group": "OH", "length_ang": 1.666, "bond_order": 0.75, "charge": -0.89, "hydrogen_bonds_accepted": 1, "angle_from_the_leaving_atom": 105}, {"atoms": "Si2–Si4", "group": "SiH₃", "length_ang": 2.353, "bond_order": 0.94, "charge": 0.34, "angle_from_the_leaving_atom": 116}]}, {"point": "saddle 1", "what": "Between the two ends of its descents, Si2–F6 forms.", "unstable_mode_per_cm": "67i", "that_mode_mostly_changes": ["Si2–F6"], "free_energy_at_25_C_kJ_per_mol": {"ωB97M-V": 53.2, "PBE0-D3(BJ)": 58.0, "r²SCAN-D4": 48.4, "LC-ωPBE-D3(BJ)": 58.2, "ωB97M-V in C-PCM": 63.6}, "energy_without_thermal_terms_by_ωB97M-V_kJ_per_mol": -16.2, "centre": "Si2", "centre's_charge": 1.07, "centre's_neighbours": [{"atoms": "Si2–Si5", "group": "SiH₃, which leaves", "length_ang": 2.34, "bond_order": 0.93, "charge": 0.35}, {"atoms": "Si2–O1", "group": "OH", "length_ang": 1.717, "bond_order": 0.66, "charge": -0.89, "hydrogen_bonds_accepted": 1, "angle_from_the_leaving_atom": 99}, {"atoms": "Si2–O3", "group": "OH", "length_ang": 1.685, "bond_order": 0.69, "charge": -0.86, "hydrogen_bonds_accepted": 1, "angle_from_the_leaving_atom": 115}, {"atoms": "Si2–Si4", "group": "SiH₃", "length_ang": 2.341, "bond_order": 0.94, "charge": 0.35, "angle_from_the_leaving_atom": 120}, {"atoms": "Si2–F6", "group": "F", "length_ang": 2.319, "bond_order": 0.16, "charge": -0.66, "hydrogen_bonds_accepted": 2, "angle_from_the_leaving_atom": 75}], "other_imaginary_modes_counted_as_real_per_cm": ["6i"]}, {"point": "intermediate 1", "what": "an adduct", "molecules": "Si₃H₈O₂F⁻ + H₃O⁺ + 5 H₂O", "free_energy_at_25_C_kJ_per_mol": {"ωB97M-V": 41.3, "PBE0-D3(BJ)": 45.5, "r²SCAN-D4": 38.7, "LC-ωPBE-D3(BJ)": 45.2, "ωB97M-V in C-PCM": 52.0}, "energy_without_thermal_terms_by_ωB97M-V_kJ_per_mol": -27.7, "centre": "Si2", "centre's_charge": 1.12, "centre's_neighbours": [{"atoms": "Si2–Si5", "group": "SiH₃, which leaves", "length_ang": 2.359, "bond_order": 0.91, "charge": 0.3}, {"atoms": "Si2–O1", "group": "OH", "length_ang": 1.817, "bond_order": 0.5, "charge": -0.83, "hydrogen_bonds_accepted": 2, "angle_from_the_leaving_atom": 94}, {"atoms": "Si2–O3", "group": "OH", "length_ang": 1.722, "bond_order": 0.64, "charge": -0.84, "hydrogen_bonds_accepted": 2, "angle_from_the_leaving_atom": 117}, {"atoms": "Si2–Si4", "group": "SiH₃", "length_ang": 2.356, "bond_order": 0.92, "charge": 0.31, "angle_from_the_leaving_atom": 125}, {"atoms": "Si2–F6", "group": "F", "length_ang": 1.795, "bond_order": 0.41, "charge": -0.67, "hydrogen_bonds_accepted": 0, "angle_from_the_leaving_atom": 87}], "imaginary_modes_counted_as_real_per_cm": ["50i"]}, {"point": "held point 1", "what": "No lower saddle was found for this part, in which Si2–Si5 breaks. In its place this is the structure relaxed with Si2–Si5 held apart, from which DFT falls to the bonded side when it's let go.", "force_left_on_that_bond_eV_per_ang": 0.11, "free_energy_at_25_C_kJ_per_mol": {"ωB97M-V": 62.9, "PBE0-D3(BJ)": 69.2, "r²SCAN-D4": 62.9, "LC-ωPBE-D3(BJ)": 88.5, "ωB97M-V in C-PCM": 71.1}, "energy_without_thermal_terms_by_ωB97M-V_kJ_per_mol": -8.6, "centre": "Si2", "centre's_charge": 1.55, "centre's_neighbours": [{"atoms": "Si2–Si5", "group": "SiH₃, which leaves", "length_ang": 3.816, "bond_order": 0.07, "charge": -0.28}, {"atoms": "Si2–O1", "group": "OH", "length_ang": 1.64, "bond_order": 0.75, "charge": -0.89, "hydrogen_bonds_accepted": 1, "angle_from_the_leaving_atom": 83}, {"atoms": "Si2–O3", "group": "OH", "length_ang": 1.64, "bond_order": 0.75, "charge": -0.89, "hydrogen_bonds_accepted": 1, "angle_from_the_leaving_atom": 83}, {"atoms": "Si2–Si4", "group": "SiH₃", "length_ang": 2.336, "bond_order": 0.92, "charge": 0.31, "angle_from_the_leaving_atom": 67}, {"atoms": "Si2–F6", "group": "F", "length_ang": 1.635, "bond_order": 0.59, "charge": -0.6, "hydrogen_bonds_accepted": 0, "angle_from_the_leaving_atom": 173}]}, {"point": "intermediate 2", "what": "an intermediate with the bond broken and a new group on the centre", "molecules": "Si₂H₅O₂F + SiH₃⁻ + H₃O⁺ + 5 H₂O", "free_energy_at_25_C_kJ_per_mol": {"ωB97M-V": 46.5, "PBE0-D3(BJ)": 47.6, "r²SCAN-D4": 38.6, "LC-ωPBE-D3(BJ)": 66.8, "ωB97M-V in C-PCM": 53.3}, "energy_without_thermal_terms_by_ωB97M-V_kJ_per_mol": -18.3, "centre": "Si2", "centre's_charge": 1.58, "centre's_neighbours": [{"atoms": "Si2–Si5", "group": "SiH₃, which leaves", "length_ang": 4.14, "bond_order": 0, "charge": -0.22}, {"atoms": "Si2–O1", "group": "OH", "length_ang": 1.631, "bond_order": 0.79, "charge": -0.92, "hydrogen_bonds_accepted": 1, "angle_from_the_leaving_atom": 45}, {"atoms": "Si2–O3", "group": "OH", "length_ang": 1.641, "bond_order": 0.75, "charge": -0.9, "hydrogen_bonds_accepted": 1, "angle_from_the_leaving_atom": 124}, {"atoms": "Si2–Si4", "group": "SiH₃", "length_ang": 2.341, "bond_order": 0.91, "charge": 0.29, "angle_from_the_leaving_atom": 69}, {"atoms": "Si2–F6", "group": "F", "length_ang": 1.625, "bond_order": 0.61, "charge": -0.59, "hydrogen_bonds_accepted": 0, "angle_from_the_leaving_atom": 132}]}, {"point": "saddle 2", "what": "Between the two ends of its descents, H13 moves from O1 to Si5.", "unstable_mode_per_cm": "484i", "that_mode_mostly_changes": ["Si5–H13", "O1–H13"], "free_energy_at_25_C_kJ_per_mol": {"ωB97M-V": 46.3, "PBE0-D3(BJ)": 44.9, "r²SCAN-D4": 32.6, "LC-ωPBE-D3(BJ)": 65.4, "ωB97M-V in C-PCM": 56.8}, "energy_without_thermal_terms_by_ωB97M-V_kJ_per_mol": -11.7, "note": "By ωB97M-V, with the thermal terms, it lies under a neighbouring minimum, and so is no barrier from that side.", "centre": "Si2", "centre's_charge": 1.56, "centre's_neighbours": [{"atoms": "Si2–Si5", "group": "SiH₃, which leaves", "length_ang": 4.17, "bond_order": 0, "charge": -0.11}, {"atoms": "Si2–O1", "group": "OH", "length_ang": 1.618, "bond_order": 0.84, "charge": -0.95, "hydrogen_bonds_accepted": 1, "angle_from_the_leaving_atom": 39}, {"atoms": "Si2–O3", "group": "OH", "length_ang": 1.647, "bond_order": 0.74, "charge": -0.91, "hydrogen_bonds_accepted": 1, "angle_from_the_leaving_atom": 95}, {"atoms": "Si2–Si4", "group": "SiH₃", "length_ang": 2.342, "bond_order": 0.92, "charge": 0.31, "angle_from_the_leaving_atom": 148}, {"atoms": "Si2–F6", "group": "F", "length_ang": 1.631, "bond_order": 0.6, "charge": -0.59, "hydrogen_bonds_accepted": 0, "angle_from_the_leaving_atom": 79}], "other_changing_bonds": [{"atoms": "O1–H13", "length_ang": 1.132, "bond_order": 0.5}, {"atoms": "Si5–H13", "length_ang": 1.965, "bond_order": 0.41}]}, {"point": "the products' complex", "molecules": "Si₂H₅O₂F + SiH₄ + 6 H₂O", "free_energy_at_25_C_kJ_per_mol": {"ωB97M-V": -114.4, "PBE0-D3(BJ)": -91.0, "r²SCAN-D4": -105.9, "LC-ωPBE-D3(BJ)": -96.7, "ωB97M-V in C-PCM": -115.3}, "energy_without_thermal_terms_by_ωB97M-V_kJ_per_mol": -169.8, "centre": "Si2", "centre's_charge": 1.59, "centre's_neighbours": [{"atoms": "Si2–Si5", "group": "SiH₄, which leaves", "length_ang": 4.183, "bond_order": 0, "charge": 0.57}, {"atoms": "Si2–O1", "group": "OH", "length_ang": 1.626, "bond_order": 0.79, "charge": -0.9, "hydrogen_bonds_accepted": 1}, {"atoms": "Si2–O3", "group": "OH", "length_ang": 1.63, "bond_order": 0.79, "charge": -0.94, "hydrogen_bonds_accepted": 0}, {"atoms": "Si2–Si4", "group": "SiH₃", "length_ang": 2.338, "bond_order": 0.91, "charge": 0.3}, {"atoms": "Si2–F6", "group": "F", "length_ang": 1.628, "bond_order": 0.6, "charge": -0.59, "hydrogen_bonds_accepted": 0}]}], "barrier": {"at_25_C_kJ_per_mol": {"ωB97M-V": 62.9, "PBE0-D3(BJ)": 69.2, "r²SCAN-D4": 62.9, "LC-ωPBE-D3(BJ)": 88.5, "ωB97M-V in C-PCM": 71.1}, "range_over_the_methods_kJ_per_mol": 25.6, "that_range_as_percent_of_ωB97M-V's_barrier": 41, "by_ωB97M-V_it_runs": "from the separate reactants to held point 1", "its_parts_by_ωB97M-V_kJ_per_mol": {"energy_in_a_vacuum": -1.6, "the_continuum": -7.0, "zero_point_energy": 11.7, "thermal_enthalpy": -3.8, "minus_T_times_entropy": 63.6}, "the_same_rise_by_the_structures'_B3LYP-D4_kJ_per_mol": 79.4}, "rates": [{"celsius": 25, "barrier_by_ωB97M-V_kJ_per_mol": 62.9, "log10_of_the_rate_per_second_with_1_mol_per_L_of_etchant": {"ωB97M-V": 1.8, "PBE0-D3(BJ)": 0.7, "r²SCAN-D4": 1.8, "LC-ωPBE-D3(BJ)": -2.7, "ωB97M-V in C-PCM": 0.3}, "log10_of_the_dilute_rate_constant_from_the_separate_reactants_by_ωB97M-V_L_per_mol_s": 1.8}, {"celsius": 80, "barrier_by_ωB97M-V_kJ_per_mol": 74.6, "log10_of_the_rate_per_second_with_1_mol_per_L_of_etchant": {"ωB97M-V": 1.8, "PBE0-D3(BJ)": 0.9, "r²SCAN-D4": 1.8, "LC-ωPBE-D3(BJ)": -1.9, "ωB97M-V in C-PCM": 0.6}}], "another_path": {"mechanism": "associative: the centre takes a new group, and the bond breaks afterwards", "points": ["the reactants' complex", "saddle 1", "intermediate 1", {"point": "saddle 3", "what": "Between the two ends of its descents, Si2–Si5 breaks, H13 moves from O1 to Si5 and H31 moves from O11 to O1.", "unstable_mode_per_cm": "73i", "that_mode_mostly_changes": ["Si2–Si5"], "free_energy_at_25_C_kJ_per_mol": {"ωB97M-V": 68.6, "PBE0-D3(BJ)": 71.2, "r²SCAN-D4": 66.2, "LC-ωPBE-D3(BJ)": 89.6, "ωB97M-V in C-PCM": 77.3}, "energy_without_thermal_terms_by_ωB97M-V_kJ_per_mol": 1.1, "centre": "Si2", "centre's_charge": 1.49, "centre's_neighbours": [{"atoms": "Si2–Si5", "group": "SiH₃, which leaves", "length_ang": 3.269, "bond_order": 0.22, "charge": -0.23}, {"atoms": "Si2–O1", "group": "OH", "length_ang": 1.673, "bond_order": 0.69, "charge": -0.86, "hydrogen_bonds_accepted": 1, "angle_from_the_leaving_atom": 79}, {"atoms": "Si2–O3", "group": "OH", "length_ang": 1.641, "bond_order": 0.76, "charge": -0.89, "hydrogen_bonds_accepted": 1, "angle_from_the_leaving_atom": 88}, {"atoms": "Si2–Si4", "group": "SiH₃", "length_ang": 2.324, "bond_order": 0.93, "charge": 0.33, "angle_from_the_leaving_atom": 75}, {"atoms": "Si2–F6", "group": "F", "length_ang": 1.659, "bond_order": 0.55, "charge": -0.59, "hydrogen_bonds_accepted": 1, "angle_from_the_leaving_atom": 172}]}, "the products' complex"], "barrier_at_25_C_kJ_per_mol": {"ωB97M-V": 68.6, "PBE0-D3(BJ)": 71.2, "r²SCAN-D4": 66.2, "LC-ωPBE-D3(BJ)": 89.6, "ωB97M-V in C-PCM": 77.3}}, "other_minima": [{"point": "intermediate 3", "what": "an adduct", "molecules": "Si₃H₉O₂F + 6 H₂O", "free_energy_at_25_C_kJ_per_mol": {"ωB97M-V": 20.8, "PBE0-D3(BJ)": 29.9, "r²SCAN-D4": 24.4, "LC-ωPBE-D3(BJ)": 29.5, "ωB97M-V in C-PCM": 24.4}, "energy_without_thermal_terms_by_ωB97M-V_kJ_per_mol": -54.6, "centre": "Si2", "centre's_charge": 1.09, "centre's_neighbours": [{"atoms": "Si2–Si5", "group": "SiH₃, which leaves", "length_ang": 2.353, "bond_order": 0.93, "charge": 0.32}, {"atoms": "Si2–O1", "group": "OH₂", "length_ang": 1.956, "bond_order": 0.39, "charge": -0.74, "hydrogen_bonds_accepted": 0, "angle_from_the_leaving_atom": 90}, {"atoms": "Si2–O3", "group": "OH", "length_ang": 1.71, "bond_order": 0.66, "charge": -0.84, "hydrogen_bonds_accepted": 2, "angle_from_the_leaving_atom": 117}, {"atoms": "Si2–Si4", "group": "SiH₃", "length_ang": 2.356, "bond_order": 0.93, "charge": 0.33, "angle_from_the_leaving_atom": 123}, {"atoms": "Si2–F6", "group": "F", "length_ang": 1.746, "bond_order": 0.46, "charge": -0.66, "hydrogen_bonds_accepted": 0, "angle_from_the_leaving_atom": 91}]}], "net_reaction": {"about": "That bond's reaction with the neutral reagent, between separate molecules in the continuum with no explicit water, each at 1 mol/L but for water, which is pure. Against eight measured equilibria, ωB97M-V's net reactions are 28 kJ/mol (109%) too favourable for the four in which HF replaces a borate's OH, and 6 (47%) off on average for the rest. Against the NBS tables (Wagman et al., J. Phys. Chem. Ref. Data 11, Suppl. 2, 1982), ωB97M-V in SMD hydrates a lone HF 14 kJ/mol (43%) too weakly, and a water 4 kJ/mol (16%) too strongly, which by itself makes the side with HF too high.", "smiles": "F + O[Si](O)([SiH3])[SiH3] >> O[Si](O)(F)[SiH3] + [SiH4]", "free_energy_at_25_C_kJ_per_mol": {"ωB97M-V": -163.4, "PBE0-D3(BJ)": -140.1, "r²SCAN-D4": -158.7, "LC-ωPBE-D3(BJ)": -147.7, "CCSD(T)": -158.3, "ωB97M-V in C-PCM": -165.0}, "energy_without_thermal_terms_by_ωB97M-V_kJ_per_mol": -156.4}, "other_saddles_or_held_points": {"about": "These are the structures' own B3LYP-D4 energies, with no thermal terms, above the reactants' complex. None is on the paths above.", "list": [{"between": ["intermediate 3", "intermediate 1"], "is_a_saddle": true, "energy_kJ_per_mol": 45.1, "changing_bonds_ang": ["O–H 1.33", "O–H 1.11"]}, {"between": ["intermediate 3", "intermediate 2"], "is_a_saddle": true, "energy_kJ_per_mol": 94.6, "changing_bonds_ang": ["O–H 1.51", "Si–Si 3.38", "O–H 1.04"]}]}, "starts_in_the_search": 9129, "doubts": ["Some of these results are doubtful; see the notes after them."], "series": ["Si–SiH₃, with OH or SiH₃ on the centre, in which what changes is the number of SiH₃ groups on the centre", "Si(SiH₃)–SiH₃, with H or OH on the centre, in which what changes is the number of OH groups on the centre", "Si(SiH₃)–SiH₃, with OH or F on the centre, in which what changes is the number of F groups on the centre", "M(OH)₂ with two M′H₃ groups, one of which leaves, in which what changes is the elements M and M′", "Si(SiH₃)(OH)₂–SiH₃ with each etchant"], "structures_ang": {"the separate cluster": ["O -1.272 -1.494 0.429", "Si -0.250 -0.180 0.429", "O -0.117 0.490 1.946", "Si -1.259 1.321 -1.077", "Si 1.951 -0.820 -0.104", "H -1.014 -2.288 0.924", "H -0.899 0.903 2.347", "H -2.605 1.724 -0.587", "H -0.422 2.542 -1.217", "H -1.409 0.693 -2.417", "H 2.867 0.349 -0.034", "H 1.998 -1.378 -1.482", "H 2.433 -1.861 0.844"], "the reactants' complex": ["O 0.202 0.458 1.804", "Si 1.589 0.568 0.892", "O 1.271 0.178 -0.696", "Si 2.258 2.817 1.071", "Si 3.174 -1.026 1.591", "F -1.985 0.239 -3.486", "O -3.189 -0.627 0.355", "O -2.323 -1.552 -1.987", "O -1.932 1.839 0.513", "O -0.500 1.790 -1.908", "O 0.074 -2.278 -0.966", "O -1.003 -1.953 1.550", "H -0.239 -0.433 1.828", "H 0.659 0.784 -1.200", "H 3.515 3.041 0.309", "H 2.497 3.184 2.492", "H 1.205 3.712 0.520", "H 2.621 -2.400 1.450", "H 4.414 -0.929 0.775", "H 3.532 -0.806 3.017", "H -2.147 -0.594 -2.796", "H -2.562 -1.146 0.905", "H -2.826 0.292 0.395", "H -1.432 -1.891 -1.708", "H -2.721 -1.189 -1.138", "H -1.500 1.929 -0.365", "H -1.222 1.469 1.078", "H -1.033 1.293 -2.574", "H -0.173 2.584 -2.358", "H 0.652 -2.973 -1.317", "H 0.605 -1.445 -0.964", "H -0.590 -2.277 0.714", "H -0.891 -2.660 2.204"], "saddle 1": ["O 1.024 0.170 2.619", "Si -0.009 -0.163 1.290", "O 0.766 0.648 0.033", "Si -2.040 0.846 1.870", "Si 0.186 -2.494 1.240", "F -1.483 -0.843 -0.367", "O 0.465 0.632 -2.492", "O 3.664 -0.532 2.416", "O -0.549 -1.718 -2.596", "O -1.576 2.058 -3.064", "O 3.375 1.194 0.315", "O -3.265 0.388 -1.825", "H 1.030 1.080 2.955", "H 1.733 0.863 0.172", "H -3.083 -0.175 2.156", "H -1.907 1.683 3.100", "H -2.545 1.739 0.793", "H 0.587 -2.982 -0.107", "H -1.105 -3.140 1.600", "H 1.203 -3.002 2.207", "H -0.940 -1.520 -1.696", "H 0.565 0.667 -1.466", "H -0.322 1.255 -2.735", "H 4.161 -0.219 3.188", "H 2.717 -0.335 2.618", "H 0.100 -2.423 -2.447", "H 0.138 -0.323 -2.671", "H -1.567 2.919 -2.618", "H -2.281 1.523 -2.602", "H 3.644 0.579 1.042", "H 3.860 0.894 -0.469", "H -2.627 -0.072 -1.213", "H -3.922 0.805 -1.247"], "intermediate 1": ["O 0.675 -0.069 -0.051", "Si 0.018 1.314 -1.029", "O -1.584 0.703 -0.869", "Si 1.260 0.663 -2.922", "Si 0.696 2.967 0.512", "F -0.631 2.657 -2.027", "O 0.217 -2.454 -0.562", "O -0.200 -0.487 2.543", "O -2.619 0.302 1.658", "O -0.075 -3.144 1.921", "O 3.448 -0.056 0.129", "O -2.102 -1.902 -1.568", "H 0.469 -1.424 -0.397", "H -2.224 1.267 -1.331", "H 2.336 1.656 -3.208", "H 0.389 0.627 -4.134", "H 1.920 -0.669 -2.820", "H 1.295 2.442 1.773", "H -0.455 3.832 0.904", "H 1.713 3.871 -0.100", "H -0.083 -2.226 2.293", "H -1.122 -0.157 2.374", "H 0.112 -2.831 0.380", "H 0.116 -0.029 3.336", "H 0.427 -0.089 0.904", "H -2.292 0.483 0.744", "H -2.952 1.153 1.980", "H 0.702 -3.575 2.309", "H -0.716 -2.394 -0.964", "H 2.464 -0.055 0.074", "H 3.668 0.799 0.527", "H -2.011 -0.947 -1.322", "H -2.860 -2.229 -1.059"], "held point 1": ["O 0.981 -1.176 0.729", "Si 1.305 -0.895 -0.853", "O 0.058 -0.239 -1.692", "Si 3.428 -0.047 -1.335", "Si 1.785 2.689 0.367", "F 1.286 -2.422 -1.437", "O -2.259 -1.641 -2.086", "O -1.244 2.022 -1.078", "O -2.276 0.729 1.152", "O -0.894 -3.013 1.499", "O 0.130 0.622 2.527", "O -2.795 -1.645 0.433", "H 0.744 -0.457 1.373", "H -0.343 0.643 -1.467", "H 4.192 -1.118 -2.054", "H 4.194 0.271 -0.108", "H 3.371 1.120 -2.246", "H 2.898 3.735 0.350", "H 1.432 2.894 1.856", "H 0.686 3.654 -0.127", "H -2.091 -2.526 -2.446", "H -2.626 -1.682 -0.578", "H -1.379 -1.193 -2.058", "H -1.792 2.416 -1.774", "H -0.604 2.714 -0.810", "H -1.992 1.232 0.354", "H -1.472 0.701 1.721", "H -0.752 -3.875 1.079", "H -0.127 -2.453 1.224", "H 0.206 0.378 3.463", "H 0.624 1.462 2.423", "H -2.593 -0.665 0.733", "H -2.078 -2.237 0.864"], "intermediate 2": ["O 1.575 -1.251 -0.176", "Si 1.101 -0.858 -1.686", "O -0.524 -0.645 -1.780", "Si 2.308 0.934 -2.585", "Si 3.477 0.926 1.196", "F 1.311 -2.180 -2.608", "O -2.204 -2.750 -1.230", "O -1.523 1.422 -0.427", "O -3.780 0.312 0.620", "O -0.240 -1.166 1.916", "O -0.048 1.605 1.845", "O -2.551 -1.878 1.166", "H 2.267 -0.603 0.271", "H -0.919 0.135 -1.293", "H 1.866 1.174 -3.985", "H 3.764 0.649 -2.582", "H 2.041 2.155 -1.784", "H 2.622 2.101 1.691", "H 4.520 1.763 0.471", "H 4.240 0.701 2.493", "H -1.699 -3.576 -1.289", "H -2.428 -2.299 0.240", "H -1.588 -2.042 -1.538", "H -1.535 2.255 -0.924", "H -0.955 1.584 0.369", "H -3.033 0.832 0.230", "H -4.079 0.819 1.391", "H -0.232 -0.185 2.016", "H 0.388 -1.321 1.171", "H 0.910 1.794 1.763", "H -0.370 2.197 2.543", "H -3.082 -1.014 1.008", "H -1.599 -1.588 1.486"], "saddle 2": ["O 1.881 -0.777 -0.351", "Si 1.733 0.666 -1.068", "O 0.176 1.067 -1.423", "Si 2.830 2.337 0.153", "Si 1.279 -3.397 -1.889", "F 2.403 0.566 -2.551", "O -1.473 -1.047 -2.131", "O -1.257 2.179 0.547", "O -3.510 0.651 0.744", "O 0.020 -1.222 1.632", "O -0.116 1.280 2.855", "O -2.131 -1.480 0.310", "H 1.690 -1.737 -0.921", "H -0.371 1.497 -0.706", "H 4.291 2.065 0.186", "H 2.321 2.355 1.548", "H 2.604 3.676 -0.452", "H 0.082 -3.281 -2.830", "H 0.858 -4.648 -1.144", "H 2.269 -4.000 -2.866", "H -0.892 -1.766 -2.445", "H -1.875 -1.365 -0.680", "H -0.875 -0.273 -1.997", "H -1.301 3.146 0.508", "H -0.818 1.960 1.408", "H -2.779 1.318 0.701", "H -3.885 0.730 1.635", "H -0.022 -0.370 2.125", "H 0.734 -1.087 0.960", "H 0.753 1.651 3.080", "H -0.646 1.361 3.664", "H -2.721 -0.674 0.534", "H -1.252 -1.379 0.863"], "the products' complex": ["O 0.468 -0.265 -0.906", "Si -0.630 -1.231 -1.616", "O -1.066 -2.499 -0.688", "Si -2.410 0.094 -2.349", "Si 1.672 2.031 -2.864", "F 0.049 -1.947 -2.911", "O 1.036 -2.458 2.583", "O 2.366 -0.957 0.708", "O 2.445 1.611 1.759", "O -0.109 1.863 0.695", "O -2.154 0.668 2.081", "O -1.582 -1.954 1.872", "H 1.226 -0.605 -0.314", "H 2.682 1.658 -1.847", "H -3.431 -0.749 -3.024", "H -3.035 0.759 -1.177", "H -1.939 1.135 -3.299", "H 0.461 2.578 -2.209", "H 2.249 3.078 -3.748", "H 1.316 0.855 -3.692", "H -0.315 2.663 0.187", "H 2.411 1.660 2.726", "H 0.080 -2.324 2.375", "H 1.929 -1.525 1.391", "H 2.492 -0.082 1.148", "H 1.529 1.820 1.458", "H -2.122 0.981 2.998", "H 0.053 1.159 0.021", "H 1.184 -3.410 2.484", "H -1.307 -2.324 0.265", "H -1.438 1.165 1.613", "H -1.816 -0.991 1.985", "H -2.295 -2.456 2.297"], "saddle 3": ["O 1.563 -0.332 0.378", "Si 0.912 0.469 -0.939", "O -0.668 0.881 -0.774", "Si 2.288 1.840 -2.214", "Si 1.680 2.980 1.008", "F 0.715 -0.889 -1.871", "O -1.740 -1.644 2.431", "O -2.577 -0.921 -0.029", "O 0.003 -4.272 0.086", "O -1.385 -2.807 -1.693", "O 0.573 -2.389 1.683", "O -1.598 3.310 -0.198", "H 1.859 0.313 1.047", "H -0.964 1.799 -0.519", "H 2.402 1.370 -3.630", "H 3.653 1.847 -1.632", "H 1.747 3.221 -2.242", "H 3.009 3.718 1.018", "H 1.425 2.975 2.511", "H 0.801 4.185 0.671", "H -2.142 -1.322 1.580", "H -0.350 -2.070 2.031", "H -1.726 -0.876 3.023", "H -3.468 -0.575 -0.193", "H -1.950 -0.211 -0.313", "H -0.522 -3.802 -0.621", "H 0.772 -4.653 -0.365", "H -0.672 -2.210 -1.983", "H -1.939 -2.227 -1.122", "H 0.391 -3.174 1.025", "H 0.967 -1.625 1.156", "H -2.229 3.290 0.539", "H -0.827 3.801 0.148"], "intermediate 3": ["O 0.912 -0.121 -0.582", "Si 0.146 1.415 -1.519", "O -1.172 1.313 -0.434", "Si 0.105 0.178 -3.523", "Si 1.981 2.736 -0.870", "F -0.587 2.771 -2.339", "O 1.235 0.074 2.017", "O -0.640 -1.873 2.629", "O -2.252 -0.984 0.608", "O 0.600 -3.902 1.239", "O -0.379 -2.389 -0.875", "O -0.484 2.231 2.144", "H 0.452 -1.012 -0.718", "H -1.888 1.923 -0.677", "H -1.302 -0.176 -3.867", "H 0.896 -1.081 -3.503", "H 0.628 1.020 -4.634", "H 1.504 4.020 -0.282", "H 2.789 3.080 -2.075", "H 2.895 2.094 0.113", "H 0.204 -3.245 1.859", "H -1.332 -1.556 1.998", "H 0.634 -0.636 2.342", "H -1.066 -1.923 3.498", "H 1.067 -0.039 0.416", "H -1.922 -0.122 0.254", "H -3.219 -0.929 0.603", "H 1.558 -3.810 1.355", "H 0.732 0.905 2.186", "H -1.197 -2.064 -0.438", "H 0.020 -3.001 -0.211", "H -0.797 1.978 1.248", "H -0.122 3.124 2.040"]}, "notes_on_the_results": {"doubts": ["The highest point of the climb is held point 1, and no saddle, so the barrier is only a rough one."]}, "run_times": ["search by a learned potential (OrbMol-v2) plus a model of solvation (33 atoms): 1,167 s on 32 vCPUs (AMD EPYC).", "convergence of saddles, with the descents to their ends, by B3LYP-D4 in C-PCM water, in PySCF, 6 runs (33 atoms): 623 to 1,271 s each on 16 vCPUs (AMD EPYC, Intel Xeon).", "relaxation of the lowest candidates by B3LYP-D4 in C-PCM water, in PySCF, 6 runs (33 atoms): 72 to 616 s each on 16 vCPUs (AMD EPYC, Intel Xeon).", "vibrations by B3LYP-D4 in C-PCM water, in PySCF, 9 runs (33 atoms): 827 to 1,054 s each on 32 vCPUs (AMD EPYC, Intel Xeon).", "def2-TZVPD single points in PySCF, in four functionals in SMD water, and in ωB97M-V also in C-PCM and a vacuum, 11 runs (33 atoms): 615 to 1,071 s each on 8 vCPUs (AMD EPYC, Intel Xeon).", "search by a learned potential (OrbMol-v2) plus a model of solvation, 4 runs (13 to 33 atoms): 25 to 1,116 s each on 16 vCPUs (AMD EPYC, Intel Xeon).", "relaxed scan of a bond by B3LYP-D4 in C-PCM water, in PySCF (33 atoms): 580 s on 16 vCPUs (AMD EPYC).", "relaxation of the lowest candidates by B3LYP-D4 in C-PCM water, in PySCF, 9 runs (2 to 20 atoms): 12 to 297 s each on 4 vCPUs (AMD EPYC, Intel Xeon).", "vibrations by B3LYP-D4 in C-PCM water, in PySCF, 4 runs (2 to 13 atoms): 7 to 368 s each on 4 vCPUs (AMD EPYC).", "vibrations by B3LYP-D4 in C-PCM water, in PySCF (20 atoms): 299 s on 16 vCPUs (Intel Xeon).", "search by a learned potential (OrbMol-v2) plus a model of solvation, 3 runs (2 to 10 atoms): 11 to 263 s each on 4 vCPUs (AMD EPYC).", "def2-TZVPD single points in PySCF, in four functionals in SMD water, and in ωB97M-V also in C-PCM and a vacuum, 5 runs (2 to 20 atoms): 11 to 288 s each on 4 vCPUs (AMD EPYC)."]}